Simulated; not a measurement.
{"formula": "KBiF6", "space_group": "P4_2/mcm", "property": "elastic stiffness", "method": {"name": "r²SCAN, from the stresses under strains of about 1% with the atoms relaxed, at 0 K", "program": "dft", "known_error": "In our tests of r²SCAN on semiconductors and insulators without moments, the bulk modulus was typically 6% from the measured one (167 crystals), and the shear modulus 4%, mostly too high (57)."}, "notes": ["The constants are the independent ones, in Voigt's notation, with x along a and y in the plane of a and b.", "The first three moduli are a polycrystal's, as Hill's means of Reuss's and Voigt's bounds, and they give the sound speeds and the Debye temperature. The hydrostatic bulk modulus is a single crystal's, in the limit of zero pressure. The minimum conductivity is Cahill's estimate of what vibrations alone would carry in the same solid fully disordered, at high temperature, and isn't the crystal's.", "An elastically stable crystal can still have unstable vibrations.", "The values leave out spin–orbit coupling.", "The remaining notes are on the crystal's structure and ground state.", "The gap of a halide in r²SCAN is typically 25 to 35% too narrow, by our tests."], "caution": "Some of these results are doubtful; see the notes after them.", "values": {"bulk_modulus_GPa": 20.9, "shear_modulus_GPa": 2.7, "young_modulus_GPa": 7.7, "poisson_ratio": 0.44, "elastically_stable": true, "elastic_constants_GPa": {"C11": 30.0, "C12": 21.0, "C13": 16.2, "C33": 24.3, "C44": 0.5, "C66": 9.8}, "density_g_per_cm3": 4.28, "hydrostatic_bulk_modulus_GPa": 20.5, "bulk_modulus_bounds_GPa": [20.5, 21.2], "shear_modulus_bounds_GPa": [1.2, 4.2], "universal_anisotropy_index": 13, "bulk_over_shear_modulus": 7.76, "young_moduli_along_x_y_z_GPa": [13.8, 13.8, 14.0], "linear_compressibilities_along_x_y_z_per_TPa": [11.3, 11.3, 26.0], "longitudinal_sound_speed_km_per_s": 2.39, "transverse_sound_speed_km_per_s": 0.79, "mean_sound_speed_km_per_s": 0.9, "debye_temperature_K": 103, "minimum_lattice_thermal_conductivity_W_per_m_K": 0.33}, "structure": {"cell": {"a": 5.398, "c": 9.637}, "sites": [["K", "2b", 0, 0, 0.25], ["Bi", "2c", 0.5, 0.5, 0], ["F", "4i", 0.2363, 0.2363, 0], ["F", "8o", 0.3119, 0.3119, 0.3556]], "relaxed_in": "r²SCAN", "starting_structure": "a calculated one from the Materials Project"}, "ground_state": {"method": "r²SCAN", "program": "dft", "energy_above_hull_meV_per_atom": 5, "magnetic_order": "none"}, "notes_on_the_results": {"notes": ["The crystal is so anisotropic that its polycrystal's shear modulus, and what follows from that, is only a rough guide.", "Its softest strain costs so little that a small error could make it unstable, so the shear modulus, and all that follows from that, is rough.", "The remaining notes are on the crystal's structure and ground state.", "The crystal's relaxation began in space group P-4c2 with 16 atoms in the primitive cell, and ended within 0.03 Å of the higher symmetry of space group P4_2/mcm.", "The crystal lies 5 meV per atom above another structure of this formula, one built by analogy with a form of RbBiF₆, in space group R-3."]}, "run_times": {"this_property": ["r²SCAN relaxation in a fixed cell for the elastic constants, 4 runs (16 atoms, 64 k-points): from 14 s (4 steps) to 20 s (5 steps) on 16 vCPUs (AMD EPYC), summing to 72 s.", "r²SCAN relaxation in a fixed cell for the elastic constants (16 atoms, 64 k-points, 1 step): 16 s on 4 vCPUs (AMD EPYC).", "Together these used 20 vCPU-minutes."]}}